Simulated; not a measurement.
{"formula": "CsEuTe3O8", "space_group": "P-1", "property": "band gap", "method": {"name": "HSE06, without phonons or spin–orbit coupling", "program": "dft", "known_error": "We have no test on trivalent europium, whose empty 4f level may set the gap, and in our tests on three chalcogenides of divalent europium, whose gaps start from 4f levels, HSE06 was 1 to 1.5 eV narrower than the measured gap."}, "notes": ["Spin–orbit coupling, which is left out, splits a partly filled f shell, and may change this gap markedly.", "Coordinates of k are in the reciprocal axes of the conventional cell.", "The remaining notes are on the crystal's structure and ground state.", "r²SCAN puts Eu's filled 4f levels too high, which narrows the gap of a compound of divalent Eu or closes it, and its volume can be 5% too small. It also binds trivalent Eu too weakly, by about 0.6 eV for each Eu atom beyond its usual error, in our test against measurement.", "r²SCAN can choose the wrong magnetic order, or give one to a crystal that really has none."], "caution": "The crystal's structure or ground state is in some doubt; see the notes after the results.", "structure": {"cell": {"a": 7.397, "b": 7.431, "c": 10.662, "alpha": 69.71, "beta": 70.32, "gamma": 61.19}, "sites": [["Cs", "2i", 0.1431, 0.1407, 0.5722], ["Eu", "1a", 0, 0, 0], ["Eu", "1h", 0.5, 0.5, 0.5], ["Te", "2i", 0.0836, 0.5449, 0.8233], ["Te", "2i", 0.4259, 0.9622, 0.1813], ["Te", "2i", 0.4443, 0.4301, 0.1789], ["O", "2i", 0.0502, 0.2981, 0.8539], ["O", "2i", 0.1643, 0.6007, 0.6342], ["O", "2i", 0.1921, 0.9608, 0.1506], ["O", "2i", 0.273, 0.2518, 0.2156], ["O", "2i", 0.301, 0.8043, 0.8541], ["O", "2i", 0.3782, 0.3942, 0.8511], ["O", "2i", 0.4012, 0.8406, 0.3665], ["O", "2i", 0.4018, 0.39, 0.3662]], "relaxed_in": "r²SCAN", "starting_structure": "a guess, made by putting other elements into another crystal's structure, and relaxing or resizing it with learned potentials"}, "values": {"band_gap_eV": 2.41, "gap_type": "direct", "valence_top_at": "Γ", "conduction_bottom_at": "Γ", "least_direct_gap_eV": 2.41, "band_gap_with_spin_orbit_eV": null}, "ground_state": {"method": "r²SCAN", "program": "dft", "energy_above_hull_meV_per_atom": 0, "band_gap_eV": 0.25, "band_gap_with_spin_orbit_eV": 0.26, "magnetic_order": "ferromagnetic", "kind_of_order_is_decided_in_this_method": false}, "notes_on_the_results": {"notes": ["Both edges belong to the majority spin.", "The conduction bands are as low at the zone-boundary point k = (0, 0, 0.5), to within 0.01 eV.", "HSE06 with spin–orbit coupling isn't set up here for magnets. The change that the coupling makes in r²SCAN would leave a gap of 2.41 eV, but what it does to this partly filled shell there needn't hold in HSE06.", "The remaining notes are on the crystal's structure and ground state.", "The crystal's relaxation began in space group R-3 with 26 atoms in the primitive cell, and didn't keep that symmetry.", "Its Eu has a moment of about 6 μB, which marks it as trivalent, or nearly so. The real trivalent ion has no moment in its ground state, since its orbital moment, which is left out here, cancels its spin. r²SCAN also puts its one empty majority-spin 4f level at or just above the Fermi level, which closes any real gap or makes it far too narrow.", "The magnetic order is undecided, since the lowest states are too close to rank with confidence."]}, "run_times": {"this_property": ["HSE06 single point with band energies (26 atoms, 18 k-points, bands at 6 k-points, spin-polarised): 2.8 min on 16 vCPUs (Intel Xeon)."]}}